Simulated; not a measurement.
{"formula": "BaFe2(PO4)2", "space_group": "P1", "property": "surface energy and band edges", "of": {"face": "(0 0 1)", "terminations": ["Fe, with O at 1.11 Å beneath it as cut", "Fe, with 3 O at 1.18 Å beneath it as cut"]}, "method": {"name": "r²SCAN+U (U = 2.5 eV on Fe) on a slab, with HSE06 for the band edges that are marked so", "program": "dft", "known_error": "Magnets with a gap are untested, and on ten faces of other crystals ionisation energies were on average 0.8 eV too low in r²SCAN and 0.4 eV off in HSE06, and up to 1.7 and 1.1 too low. No slab in those tests had a U."}, "notes": ["Those differ slightly, which adds to the error of any difference between the runs, and can by itself fail a check.", "The slab was started in the crystal's magnetic order, and no other was tried at the face.", "The moments are sizes, for each element's outermost atoms, however deep those lie. Each is within a sphere whose radius is about 0.4 of its atom's shortest bond, so a change in that bond at the face changes the value by that alone.", "The cut parts a slightly buckled plane of atoms, and a face that ends in the whole plane can have very different values.", "The cut breaks 29.0 Fe–O (2.09 to 2.20 Å) bonds per nm², for the two new faces together.", "The slab's two sides differ, so its energy and stress are their means, and any pair of numbers is in the order of the terminations.", "The slab is bare and stoichiometric. A learned potential (PET-OMat) chose its cut and starting positions, from which r²SCAN+U relaxed it, with its middle held. A reconstruction may have been missed.", "The remaining notes are on the crystal's structure and ground state.", "In our tests on oxides, the gap in r²SCAN with a U missed measured ones by 0.5 eV on average, and was about as often too wide as too narrow.", "r²SCAN+U can choose the wrong magnetic order, or give one to a crystal that really has none.", "With a U, an order of the d orbitals can distort a crystal far more than it really does."], "caution": "Some of these results are doubtful; see the notes after them.", "values": {"mean_surface_energy_J_per_m2": 0.82, "ionisation_energy_eV": [5.36, 5.48], "electron_affinity_eV": [2.27, 2.38], "ionisation_energy_hse06_eV": [5.54, 5.66], "electron_affinity_hse06_eV": [1.88, 2.0], "mean_tensile_surface_stress_averaged_over_directions_N_per_m": -1.3, "outer_atoms_move_out_from_slab_middle_A": [{"Fe": -0.67}, {"Fe": -0.66}], "moment_within_spheres_of_topmost_atoms_μB": [{"Fe": 3.29}, {"Fe": 3.29}], "their_moment_within_spheres_in_the_crystal_μB": [{"Fe": 3.47}, {"Fe": 3.46}]}, "structure": {"cell": {"a": 4.882, "b": 4.887, "c": 8.27, "alpha": 73.25, "beta": 73.7, "gamma": 60.16}, "sites": [["Ba", "1a", 0, 0, 0], ["Fe", "1a", 0.1728, 0.1665, 0.4898], ["Fe", "1a", 0.8265, 0.8405, 0.5106], ["P", "1a", 0.4232, 0.4301, 0.7279], ["P", "1a", 0.5822, 0.5792, 0.2728], ["O", "1a", 0.1552, 0.4438, 0.6528], ["O", "1a", 0.2579, 0.853, 0.3394], ["O", "1a", 0.3497, 0.3614, 0.9215], ["O", "1a", 0.4347, 0.7567, 0.6679], ["O", "1a", 0.5769, 0.2495, 0.3419], ["O", "1a", 0.6369, 0.6411, 0.0791], ["O", "1a", 0.7536, 0.1609, 0.665], ["O", "1a", 0.8579, 0.5733, 0.3352]], "relaxed_in": "r²SCAN+U (U = 2.5 eV on Fe)", "starting_structure": "a calculated one from the Materials Project", "slab": {"atoms": 78, "thickness_A": 23.4, "surface_cell": {"a": 4.88, "b": 8.48, "gamma": 90.1}}}, "ground_state": {"method": "r²SCAN+U", "program": "dft", "energy_above_hull_meV_per_atom": 0, "magnetic_order": "antiferromagnetic"}, "notes_on_the_results": {"notes": ["Relaxing moves O atoms by up to 1.1 Å, so the values are of a face that has rearranged, and may no longer end as it was cut.", "In HSE06 the crystal and the slab may have their open shells in different states, so its band edges are less sure.", "In the slab's middle, the orbitals that have a U started from the crystal's own filling. Near its faces they went on from a thinner slab's, which had started from that too. The free atoms were slightly shaken. Some or all of the outer Fe ions ended in another filling than the crystal's. The outer ions' other fillings weren't searched, and one may lie lower.", "Another cut of this face gives 0.69 J/m², as the mean of its two sides.", "The remaining notes are on the crystal's structure and ground state.", "The crystal's relaxation began in space group R-3 with 13 atoms in the primitive cell, and didn't keep that symmetry."]}, "run_times": {"this_property": ["The learned potential PET-OMat, first guess at the structure, which DFT may not use (26 atoms): 15 s on 4 vCPUs (AMD EPYC).", "The learned potential PET-OMat, screening and relaxations of candidate slabs, 6 runs: from 66 s (at most 96 atoms, 1 face) to 8.2 min (at most 200 atoms, 7 faces) on 16 vCPUs (AMD EPYC), summing to 22 min.", "r²SCAN+U single point, 16 runs (spin-polarised): from 24 s (26 atoms, 54 k-points) to 17 min (130 atoms, 9 k-points, cell with vacuum) on 16 vCPUs (AMD EPYC), summing to 56 min.", "r²SCAN+U single point (78 atoms, 84 k-points, spin-polarised, cell with vacuum): 19 min on 32 vCPUs (AMD EPYC).", "r²SCAN+U relaxation in a fixed cell, 5 runs (spin-polarised): from 88 s (26 atoms, 60 k-points, 6 steps) to 3.8 min (78 atoms, 8 k-points, cell with vacuum, 6 steps) on 16 vCPUs (AMD EPYC), summing to 14 min.", "r²SCAN+U single point with band energies, 4 runs (spin-polarised): from 14 s (26 atoms, 30 k-points, bands at 1 k-point) to 5.4 min (78 atoms, 15 k-points, bands at 29 k-points, cell with vacuum) on 16 vCPUs (AMD EPYC), summing to 11 min.", "HSE06 single point (26 atoms, 16 k-points, spin-polarised): 78 s on 16 vCPUs (AMD EPYC).", "HSE06 single point, 2 runs (52 atoms, 6 k-points, spin-polarised, cell with vacuum): 77 to 82 min each on 16 vCPUs (AMD EPYC).", "r²SCAN+U single point, with its SCF unconverged (78 atoms, 15 k-points, spin-polarised, cell with vacuum): 27 min on 16 vCPUs (AMD EPYC).", "r²SCAN+U single point, with its SCF unconverged (130 atoms, 9 k-points, spin-polarised, cell with vacuum): 34 min on 32 vCPUs (AMD EPYC).", "r²SCAN+U single point, 2 runs (spin-polarised, cell with vacuum): 16 min (78 atoms, 15 k-points) and 67 min (130 atoms, 9 k-points) on 32 vCPUs.", "Together these used 150 vCPU-hours.", "These runs were for 6 cuts of its faces together."]}}